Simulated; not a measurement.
{"series": "On bare CaO(100), one Ca atom takes 2 of an anionic ligand", "what_changes": "the ligand", "about": "These values are gathered from the members' own records, and the series may have further members that aren't given here. A pair of members is compared in the methods that have both. The methods disagree on it if two put it in opposite orders, each by more than any stated margin, and it's otherwise too close to tell if one is within that margin. Signs are counted likewise. A percentage is null where the mean size is within the margin. Agreement between methods doesn't show that they're right.", "quantities": [{"quantity": "the energy to take up the last ligand from its acid, in eV", "methods_and_checks": ["A model of a step in thermal atomic layer etching. Materials and reagents are varied systematically, so this pair needn't be a known or workable etch. Each value is the energy of its equation's right side less the left, so a large positive one is a very unfavourable step. What isn't in square brackets is a gas. Each gas is the one written molecule, though some would condense or form dimers, as those of Al and Ga do strongly. Plane-wave PAW DFT, with no zero-point terms. Learned potentials proposed the structures, r²SCAN+rVV10 converged them, and any other method is a single point on those. RPBE has no dispersion term, so can put a state that dispersion binds, as it does a large adsorbed molecule, far too high. This sort missed our check against whether acetylacetone etches oxide powders continuously, a little or not at all, which tests only an order. Over 9 cases, the energy of an atom's whole removal from one flat face in r²SCAN+rVV10 put 7 of 20 like pairs (35%) in the measured order, where the mark was 75% and chance gives 50%. So these energies alone don't tell which oxides an acid etches. No other acid was tested. Split afterwards, 4 of 6 pairs of one valence were right, but only 3 of the other 14. The likely reason is that these energies lack the entropy of the gas that is used up, and so favour a metal that takes more ligands. With two or more ligands on the atom, one search alone can miss a far lower form. "], "members": [{"member": "HCOO", "note": "[Ca with 1 HCOO, 1 H] + HCOOH → [Ca with 2 HCOO, 2 H]. By a learned potential, the surface with 2 HCOO on its Ca atom and 2 H on its O atoms is metastable by about 0.3 eV.", "r²SCAN+rVV10": -2.04, "HSE06-D3(BJ)": -1.97, "rev-vdW-DF2": -1.76, "RPBE": -1.09, "ωB97M-V": -2.0}, {"member": "Me₂amd", "note": "[Ca with 1 Me₂amd, 1 H] + H(Me₂amd) → [Ca with 2 Me₂amd, 2 H]. Me₂amd is N,N'-dimethylacetamidinate. By a learned potential, the surface with 2 Me₂amd on its Ca atom and 2 H on its O atoms is metastable by about 0.3 eV.", "r²SCAN+rVV10": -1.24, "HSE06-D3(BJ)": -1.31, "rev-vdW-DF2": -1.03, "RPBE": 0.22, "ωB97M-V": -1.21}, {"member": "OCH₃", "note": "[Ca with 1 OCH₃, 1 H] + CH₃OH → [Ca with 2 OCH₃, 2 H].", "r²SCAN+rVV10": -1.19, "HSE06-D3(BJ)": -1.23, "rev-vdW-DF2": -1.04, "RPBE": -0.55, "ωB97M-V": -1.11}, {"member": "acac", "note": "[Ca with 1 acac, 1 H] + Hacac → [Ca with 2 acac, 2 H]. acac is acetylacetonate.", "r²SCAN+rVV10": -2.17, "HSE06-D3(BJ)": -2.21, "rev-vdW-DF2": -1.88, "RPBE": -0.96, "ωB97M-V": -2.23}, {"member": "hfac", "note": "One of its states wasn't found as a sound minimum, though it may have one."}, {"member": "tfac", "note": "[Ca with 1 tfac, 1 H] + Htfac → [Ca with 2 tfac, 2 H]. With 2 tfac, a ligand is mainly bonded to a neighbouring Ca atom. tfac is trifluoroacetylacetonate.", "r²SCAN+rVV10": -2.53, "HSE06-D3(BJ)": -2.6, "rev-vdW-DF2": -2.21, "RPBE": -1.2, "ωB97M-V": -2.61}], "agreement": {"margin": 0.03, "all methods but RPBE": {"on_each_member's_sign": {"agree": 5, "disagree": 0}, "on_each_pair's_order": {"agree": 9, "disagree": 0, "too_close_to_tell": 1}}, "all methods": {"on_each_member's_sign": {"agree": 4, "disagree": 1}, "on_each_pair's_order": {"agree": 8, "disagree": 2}}, "HSE06-D3(BJ) against r²SCAN+rVV10": {"on_each_member's_sign": {"agree": 5, "disagree": 0}, "on_each_pair's_order": {"agree": 10, "disagree": 0}, "mean_difference": -0.03, "mean_absolute_difference_as_percent_of_the_mean_size": 3.2, "mean_absolute_difference_in_changes_between_members_as_percent_of_their_mean_size": 8.6}, "rev-vdW-DF2 against r²SCAN+rVV10": {"on_each_member's_sign": {"agree": 5, "disagree": 0}, "on_each_pair's_order": {"agree": 9, "disagree": 0, "too_close_to_tell": 1}, "mean_difference": 0.25, "mean_absolute_difference_as_percent_of_the_mean_size": 13.6, "mean_absolute_difference_in_changes_between_members_as_percent_of_their_mean_size": 11.6}, "ωB97M-V against r²SCAN+rVV10": {"on_each_member's_sign": {"agree": 5, "disagree": 0}, "on_each_pair's_order": {"agree": 10, "disagree": 0}, "mean_difference": 0.002, "mean_absolute_difference_as_percent_of_the_mean_size": 3.2, "mean_absolute_difference_in_changes_between_members_as_percent_of_their_mean_size": 11.6}, "RPBE against r²SCAN+rVV10": {"on_each_member's_sign": {"agree": 4, "disagree": 1}, "on_each_pair's_order": {"agree": 8, "disagree": 2}, "mean_difference": 1.12, "mean_absolute_difference_as_percent_of_the_mean_size": 61.0, "mean_absolute_difference_in_changes_between_members_as_percent_of_their_mean_size": 56.0}}}, {"quantity": "the energy for the atom to leave with its ligands, in eV", "methods_and_checks": ["A model of a step in thermal atomic layer etching. Materials and reagents are varied systematically, so this pair needn't be a known or workable etch. Each value is the energy of its equation's right side less the left, so a large positive one is a very unfavourable step. What isn't in square brackets is a gas. Each gas is the one written molecule, though some would condense or form dimers, as those of Al and Ga do strongly. Plane-wave PAW DFT, with no zero-point terms. Learned potentials proposed the structures, r²SCAN+rVV10 converged them, and any other method is a single point on those. RPBE has no dispersion term, so can put a state that dispersion binds, as it does a large adsorbed molecule, far too high. This sort missed our check against whether acetylacetone etches oxide powders continuously, a little or not at all, which tests only an order. Over 9 cases, the energy of an atom's whole removal from one flat face in r²SCAN+rVV10 put 7 of 20 like pairs (35%) in the measured order, where the mark was 75% and chance gives 50%. So these energies alone don't tell which oxides an acid etches. No other acid was tested. Split afterwards, 4 of 6 pairs of one valence were right, but only 3 of the other 14. The likely reason is that these energies lack the entropy of the gas that is used up, and so favour a metal that takes more ligands. With two or more ligands on the atom, one search alone can miss a far lower form. "], "members": [{"member": "HCOO", "note": "[Ca with 2 HCOO, 2 H] → [vacancy, 2 H] + Ca(HCOO)₂. By a learned potential, the surface with 2 HCOO on its Ca atom and 2 H on its O atoms is metastable by about 0.3 eV.", "r²SCAN+rVV10": 4.15, "HSE06-D3(BJ)": 4.41, "rev-vdW-DF2": 3.68, "RPBE": 2.2, "ωB97M-V": 4.17}, {"member": "Me₂amd", "note": "[Ca with 2 Me₂amd, 2 H] → [vacancy, 2 H] + Ca(Me₂amd)₂. By a learned potential, the surface with 2 Me₂amd on its Ca atom and 2 H on its O atoms is metastable by about 0.3 eV.", "r²SCAN+rVV10": 3.88, "HSE06-D3(BJ)": 4.35, "rev-vdW-DF2": 3.44, "RPBE": 1.11, "ωB97M-V": 3.92}, {"member": "OCH₃", "note": "[Ca with 2 OCH₃, 2 H] → [vacancy, 2 H] + Ca(OCH₃)₂.", "r²SCAN+rVV10": 4.27, "HSE06-D3(BJ)": 4.63, "rev-vdW-DF2": 3.86, "RPBE": 2.55, "ωB97M-V": 4.23}, {"member": "acac", "note": "[Ca with 2 acac, 2 H] → [vacancy, 2 H] + Ca(acac)₂.", "r²SCAN+rVV10": 3.87, "HSE06-D3(BJ)": 4.29, "rev-vdW-DF2": 3.35, "RPBE": 1.14, "ωB97M-V": 3.97}, {"member": "hfac", "note": "One of its states wasn't found as a sound minimum, though it may have one."}, {"member": "tfac", "note": "[Ca with 2 tfac, 2 H] → [vacancy, 2 H] + Ca(tfac)₂. With 2 tfac, a ligand is mainly bonded to a neighbouring Ca atom.", "r²SCAN+rVV10": 4.43, "HSE06-D3(BJ)": 4.77, "rev-vdW-DF2": 3.82, "RPBE": 1.37, "ωB97M-V": 4.53}], "agreement": {"margin": 0.03, "all methods but RPBE": {"on_each_member's_sign": {"agree": 5, "disagree": 0}, "on_each_pair's_order": {"agree": 8, "disagree": 2}}, "all methods": {"on_each_member's_sign": {"agree": 5, "disagree": 0}, "on_each_pair's_order": {"agree": 7, "disagree": 3}}, "HSE06-D3(BJ) against r²SCAN+rVV10": {"on_each_member's_sign": {"agree": 5, "disagree": 0}, "on_each_pair's_order": {"agree": 9, "disagree": 0, "too_close_to_tell": 1}, "mean_difference": 0.37, "mean_absolute_difference_as_percent_of_the_mean_size": 9.0, "mean_absolute_difference_in_changes_between_members_as_percent_of_their_mean_size": 33.1}, "rev-vdW-DF2 against r²SCAN+rVV10": {"on_each_member's_sign": {"agree": 5, "disagree": 0}, "on_each_pair's_order": {"agree": 8, "disagree": 1, "too_close_to_tell": 1}, "mean_difference": -0.49, "mean_absolute_difference_as_percent_of_the_mean_size": 11.9, "mean_absolute_difference_in_changes_between_members_as_percent_of_their_mean_size": 31.8}, "ωB97M-V against r²SCAN+rVV10": {"on_each_member's_sign": {"agree": 5, "disagree": 0}, "on_each_pair's_order": {"agree": 9, "disagree": 0, "too_close_to_tell": 1}, "mean_difference": 0.044, "mean_absolute_difference_as_percent_of_the_mean_size": 1.5, "mean_absolute_difference_in_changes_between_members_as_percent_of_their_mean_size": 23.8}, "RPBE against r²SCAN+rVV10": {"on_each_member's_sign": {"agree": 5, "disagree": 0}, "on_each_pair's_order": {"agree": 7, "disagree": 2, "too_close_to_tell": 1}, "mean_difference": -2.45, "mean_absolute_difference_as_percent_of_the_mean_size": 59.4, "mean_absolute_difference_in_changes_between_members_as_percent_of_their_mean_size": 231.8}}}, {"quantity": "the energy of the whole removal from this site, in eV", "methods_and_checks": ["A model of a step in thermal atomic layer etching. Materials and reagents are varied systematically, so this pair needn't be a known or workable etch. Each value is the energy of its equation's right side less the left, so a large positive one is a very unfavourable step. What isn't in square brackets is a gas. Each gas is the one written molecule, though some would condense or form dimers, as those of Al and Ga do strongly. Plane-wave PAW DFT, with no zero-point terms. Learned potentials proposed the structures, r²SCAN+rVV10 converged them, and any other method is a single point on those. RPBE has no dispersion term, so can put a state that dispersion binds, as it does a large adsorbed molecule, far too high. This sort missed our check against whether acetylacetone etches oxide powders continuously, a little or not at all, which tests only an order. Over 9 cases, the energy of an atom's whole removal from one flat face in r²SCAN+rVV10 put 7 of 20 like pairs (35%) in the measured order, where the mark was 75% and chance gives 50%. So these energies alone don't tell which oxides an acid etches. No other acid was tested. Split afterwards, 4 of 6 pairs of one valence were right, but only 3 of the other 14. The likely reason is that these energies lack the entropy of the gas that is used up, and so favour a metal that takes more ligands. With two or more ligands on the atom, one search alone can miss a far lower form. "], "members": [{"member": "HCOO", "note": "[surface] + 2 HCOOH → [vacancy, 2 H] + Ca(HCOO)₂.", "r²SCAN+rVV10": -0.21, "HSE06-D3(BJ)": 0.05, "rev-vdW-DF2": -0.16, "RPBE": -0.5, "ωB97M-V": -0.13}, {"member": "Me₂amd", "note": "[surface] + 2 H(Me₂amd) → [vacancy, 2 H] + Ca(Me₂amd)₂.", "r²SCAN+rVV10": 1.28, "HSE06-D3(BJ)": 1.46, "rev-vdW-DF2": 1.26, "RPBE": 0.97, "ωB97M-V": 1.37}, {"member": "OCH₃", "note": "[surface] + 2 CH₃OH → [vacancy, 2 H] + Ca(OCH₃)₂.", "r²SCAN+rVV10": 1.96, "HSE06-D3(BJ)": 2.22, "rev-vdW-DF2": 1.84, "RPBE": 1.43, "ωB97M-V": 2.08}, {"member": "acac", "note": "[surface] + 2 Hacac → [vacancy, 2 H] + Ca(acac)₂.", "r²SCAN+rVV10": -0.53, "HSE06-D3(BJ)": -0.32, "rev-vdW-DF2": -0.45, "RPBE": -0.82, "ωB97M-V": -0.56}, {"member": "hfac", "note": "[surface] + 2 Hhfac → [vacancy, 2 H] + Ca(hfac)₂.", "r²SCAN+rVV10": -1.06, "HSE06-D3(BJ)": -0.82, "rev-vdW-DF2": -0.94, "RPBE": -1.29, "ωB97M-V": -1.03}, {"member": "tfac", "note": "[surface] + 2 Htfac → [vacancy, 2 H] + Ca(tfac)₂.", "r²SCAN+rVV10": -0.74, "HSE06-D3(BJ)": -0.53, "rev-vdW-DF2": -0.64, "RPBE": -0.99, "ωB97M-V": -0.77}], "agreement": {"margin": 0.03, "all methods but RPBE": {"on_each_member's_sign": {"agree": 5, "disagree": 1}, "on_each_pair's_order": {"agree": 15, "disagree": 0}}, "all methods": {"on_each_member's_sign": {"agree": 5, "disagree": 1}, "on_each_pair's_order": {"agree": 15, "disagree": 0}}, "HSE06-D3(BJ) against r²SCAN+rVV10": {"on_each_member's_sign": {"agree": 5, "disagree": 1}, "on_each_pair's_order": {"agree": 15, "disagree": 0}, "mean_difference": 0.227, "mean_absolute_difference_as_percent_of_the_mean_size": 23.5, "mean_absolute_difference_in_changes_between_members_as_percent_of_their_mean_size": 2.7}, "rev-vdW-DF2 against r²SCAN+rVV10": {"on_each_member's_sign": {"agree": 6, "disagree": 0}, "on_each_pair's_order": {"agree": 15, "disagree": 0}, "mean_difference": 0.035, "mean_absolute_difference_as_percent_of_the_mean_size": 8.5, "mean_absolute_difference_in_changes_between_members_as_percent_of_their_mean_size": 7.4}, "ωB97M-V against r²SCAN+rVV10": {"on_each_member's_sign": {"agree": 6, "disagree": 0}, "on_each_pair's_order": {"agree": 15, "disagree": 0}, "mean_difference": 0.0433, "mean_absolute_difference_as_percent_of_the_mean_size": 6.6, "mean_absolute_difference_in_changes_between_members_as_percent_of_their_mean_size": 5.4}, "RPBE against r²SCAN+rVV10": {"on_each_member's_sign": {"agree": 6, "disagree": 0}, "on_each_pair's_order": {"agree": 15, "disagree": 0}, "mean_difference": -0.317, "mean_absolute_difference_as_percent_of_the_mean_size": 32.9, "mean_absolute_difference_in_changes_between_members_as_percent_of_their_mean_size": 7.8}}}, {"quantity": "the energy of the whole removal from the bulk crystal, in eV", "methods_and_checks": ["A model of a step in thermal atomic layer etching. Materials and reagents are varied systematically, so this pair needn't be a known or workable etch. Each value is the energy of its equation's right side less the left, so a large positive one is a very unfavourable step. What isn't in square brackets is a gas. Each gas is the one written molecule, though some would condense or form dimers, as those of Al and Ga do strongly. Plane-wave PAW DFT, with no zero-point terms. Learned potentials proposed the structures, r²SCAN+rVV10 converged them, and any other method is a single point on those. RPBE has no dispersion term, so can put a state that dispersion binds, as it does a large adsorbed molecule, far too high. This sort missed our check against whether acetylacetone etches oxide powders continuously, a little or not at all, which tests only an order. Over 9 cases, the energy of an atom's whole removal from one flat face in r²SCAN+rVV10 put 7 of 20 like pairs (35%) in the measured order, where the mark was 75% and chance gives 50%. So these energies alone don't tell which oxides an acid etches. No other acid was tested. Split afterwards, 4 of 6 pairs of one valence were right, but only 3 of the other 14. The likely reason is that these energies lack the entropy of the gas that is used up, and so favour a metal that takes more ligands. With two or more ligands on the atom, one search alone can miss a far lower form. "], "members": [{"member": "HCOO", "note": "[Ca's share of the crystal] + 2 HCOOH → Ca(HCOO)₂ + H₂O.", "r²SCAN+rVV10": 0.59, "HSE06-D3(BJ)": 0.78, "rev-vdW-DF2": 0.52, "RPBE": -0.13, "ωB97M-V": 0.59}, {"member": "Me₂amd", "note": "[Ca's share of the crystal] + 2 H(Me₂amd) → Ca(Me₂amd)₂ + H₂O.", "r²SCAN+rVV10": 2.08, "HSE06-D3(BJ)": 2.18, "rev-vdW-DF2": 1.93, "RPBE": 1.34, "ωB97M-V": 2.08}, {"member": "OCH₃", "note": "[Ca's share of the crystal] + 2 CH₃OH → Ca(OCH₃)₂ + H₂O.", "r²SCAN+rVV10": 2.77, "HSE06-D3(BJ)": 2.94, "rev-vdW-DF2": 2.52, "RPBE": 1.81, "ωB97M-V": 2.8}, {"member": "acac", "note": "[Ca's share of the crystal] + 2 Hacac → Ca(acac)₂ + H₂O.", "r²SCAN+rVV10": 0.27, "HSE06-D3(BJ)": 0.4, "rev-vdW-DF2": 0.23, "RPBE": -0.44, "ωB97M-V": 0.16}, {"member": "hfac", "note": "[Ca's share of the crystal] + 2 Hhfac → Ca(hfac)₂ + H₂O.", "r²SCAN+rVV10": -0.25, "HSE06-D3(BJ)": -0.09, "rev-vdW-DF2": -0.27, "RPBE": -0.91, "ωB97M-V": -0.31}, {"member": "tfac", "note": "[Ca's share of the crystal] + 2 Htfac → Ca(tfac)₂ + H₂O.", "r²SCAN+rVV10": 0.07, "HSE06-D3(BJ)": 0.2, "rev-vdW-DF2": 0.04, "RPBE": -0.62, "ωB97M-V": -0.06}], "agreement": {"margin": 0.03, "all methods but RPBE": {"on_each_member's_sign": {"agree": 5, "disagree": 1}, "on_each_pair's_order": {"agree": 15, "disagree": 0}}, "all methods": {"on_each_member's_sign": {"agree": 3, "disagree": 3}, "on_each_pair's_order": {"agree": 15, "disagree": 0}}, "HSE06-D3(BJ) against r²SCAN+rVV10": {"on_each_member's_sign": {"agree": 6, "disagree": 0}, "on_each_pair's_order": {"agree": 15, "disagree": 0}, "mean_difference": 0.147, "mean_absolute_difference_as_percent_of_the_mean_size": 14.6, "mean_absolute_difference_in_changes_between_members_as_percent_of_their_mean_size": 2.8}, "rev-vdW-DF2 against r²SCAN+rVV10": {"on_each_member's_sign": {"agree": 6, "disagree": 0}, "on_each_pair's_order": {"agree": 15, "disagree": 0}, "mean_difference": -0.0933, "mean_absolute_difference_as_percent_of_the_mean_size": 9.3, "mean_absolute_difference_in_changes_between_members_as_percent_of_their_mean_size": 7.2}, "ωB97M-V against r²SCAN+rVV10": {"on_each_member's_sign": {"agree": 5, "disagree": 1}, "on_each_pair's_order": {"agree": 15, "disagree": 0}, "mean_difference": -0.045, "mean_absolute_difference_as_percent_of_the_mean_size": 5.5, "mean_absolute_difference_in_changes_between_members_as_percent_of_their_mean_size": 5.5}, "RPBE against r²SCAN+rVV10": {"on_each_member's_sign": {"agree": 3, "disagree": 3}, "on_each_pair's_order": {"agree": 15, "disagree": 0}, "mean_difference": -0.747, "mean_absolute_difference_as_percent_of_the_mean_size": 74.3, "mean_absolute_difference_in_changes_between_members_as_percent_of_their_mean_size": 7.7}}}]}